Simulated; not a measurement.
{"formula": "KLi2AcCl6", "space_group": "R3", "property": "relaxed structure and formation energy", "method": {"name": "r²SCAN+rVV10", "program": "dft", "known_error": "On compounds with a large volume per atom in our tests, it missed measured formation enthalpies by 0.06 eV per atom and volumes by 1.7% on average."}, "notes": ["The values with spin–orbit coupling rest on a further run, with no atom moved. All the others leave it out.", "The hull is built from a list of measured and predicted phases of these elements, in the same method. Most of those were relaxed by a learned potential and then loosely by DFT, which in a few left the potential's cell as it was.", "A label such as Li1 counts that element's sites, in the structure's order.", "The formation energy is relative to bcc K, bcc Li, fcc Ac and Cl₂ molecules.", "Our list of phases has no other structure of this formula, so none was compared.", "Actinium has no stable isotope, so this crystal is radioactive.", "The gap of a halide in r²SCAN+rVV10 is typically 25 to 35% too narrow, by our tests."], "values": {"formation_energy_eV_per_atom": -2.434, "energy_above_hull_meV_per_atom": 80, "cohesive_energy_eV_per_atom": 4.02, "band_gap_eV": 5.47, "gap_is_direct": true, "least_direct_gap_eV": 5.47, "density_g_per_cm3": 3.48, "volume_Å3_per_atom": 23.51, "magnetic_order": "none", "formation_energy_with_spin_orbit_eV_per_atom": -2.432, "band_gap_with_spin_orbit_eV": 5.44, "least_direct_gap_with_spin_orbit_eV": 5.44, "dimensions_of_bonding": 3, "is_polar": true, "nearest_neighbours_Å": {"Li–Cl": 2.48, "Ac–Cl": 2.9, "K–Cl": 3.01}, "neighbours": {"K": "9 Cl (3 at 3.01, 3 at 3.33 and 3 at 3.69 Å) [3 more Cl at 3.97 Å]", "Li1": "6 Cl (3 at 2.48 and 3 at 2.56 Å) [LiCl₆ octahedron, angles 84 to 95°]", "Li2": "6 Cl (3 at 2.48 and 3 at 2.54 Å) [LiCl₆ octahedron, angles 87 to 95°]", "Ac": "6 Cl (3 at 2.90 and 3 at 2.97 Å)", "Cl1": "2 Li at 2.48 and 2.56 Å (151° apart), 1 Ac at 2.90 Å and 2 K at 3.33 and 3.69 Å", "Cl2": "2 Li at 2.48 and 2.54 Å (157° apart), 1 Ac at 2.97 Å and 1 K at 3.01 Å"}, "shortest_distances_of_other_pairs_Å": {"Li–Ac": 3.72}, "lowest_mixture_of_other_formulas": [{"formula": "KAcCl4", "space_group": "Pnma", "share_of_atoms": 0.6, "formation_energy_eV_per_atom": -2.773, "structure_is_by_analogy": true}, {"formula": "LiCl", "space_group": "Fm-3m", "share_of_atoms": 0.4, "formation_energy_eV_per_atom": -2.126, "structure_is_from": "the Materials Project"}], "energy_above_that_mixture_meV_per_atom": 80}, "structure": {"cell": {"a": 6.959, "c": 16.819}, "sites": [["K", "3a", 0, 0, 0], ["Li", "3a", 0, 0, 0.2399], ["Li", "3a", 0, 0, 0.7428], ["Ac", "3a", 0, 0, 0.5215], ["Cl", "9b", -0.0002, 0.5914, 0.4867], ["Cl", "9b", 0.1018, 0.341, 0.3177]], "relaxed_in": "r²SCAN+rVV10", "before_relaxation": {"source": "a calculated one from the Alexandria database", "space_group": "R3", "cell": {"a": 7.086, "c": 18.294}, "sites": [["K", "3a", 0, 0, 0], ["Li", "3a", 0, 0, 0.224], ["Li", "3a", 0, 0, 0.7278], ["Ac", "3a", 0, 0, 0.5161], ["Cl", "9b", 0.0006, 0.6129, 0.4647], ["Cl", "9b", 0.0944, 0.3411, 0.2947]]}}, "notes_on_the_results": {"notes": ["DFT reaches this structure both by itself and after a learned potential has taken the relaxation's first steps. No distortion of lower symmetry was looked for, except any that an order of spins or orbitals brings, so the crystal may be unstable against one.", "Through its 6 Cl, Li1 shares edges with 3 Ac, and corners with 6 Li (Li–Cl–Li 151 to 157°). Through its 6 Cl, Li2 shares a face with 1 Ac, and corners with 6 Li (Li–Cl–Li 151 to 157°) and 3 Ac. Through its 6 Cl, Ac shares a face with 1 Li, edges with 3 Li, and corners with 3 Li. That count leaves out K.", "No moments survive from a start with parallel spins.", "The band gap is direct, at Γ."]}, "run_times": {"relaxation_and_ground_state": ["The learned potential PET-MAD, first guess at the structure, which DFT may not use (10 atoms): 10 s on 4 vCPUs (AMD EPYC).", "r²SCAN+rVV10 single point, 4 runs (10 atoms): from 28 s (3×3×3 k-mesh) to 2.2 min (50 k-points, spin-polarised) on 4 vCPUs (Intel Xeon), summing to 5.1 min.", "r²SCAN+rVV10 relaxation (10 atoms, 50 k-points, 8 steps): 72 s on 16 vCPUs (Intel Xeon).", "r²SCAN+rVV10 relaxation, 2 runs (10 atoms, 3×3×3 k-mesh): 49 s (2 steps) and 4.6 min (8 steps) on 4 vCPUs (Intel Xeon).", "r²SCAN+rVV10 single point with band energies, 2 runs (10 atoms, 50 k-points): 30 s (bands at 3 k-points) and 52 s (bands at 40 k-points) on 4 vCPUs (Intel Xeon).", "r²SCAN+rVV10+SOC single point with band energies (10 atoms, 3×3×3 k-mesh, bands at 7 k-points): 36 s on 16 vCPUs (Intel Xeon).", "Together these used 77 vCPU-minutes."]}}